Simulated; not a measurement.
{"formula": "Na6GaP3", "space_group": "P-1", "property": "effective masses", "method": {"name": "r²SCAN without spin–orbit coupling or phonons, as the bare bands' conductivity masses, averaged over each edge's carriers at 300 K", "program": "The DFT code and BoltzTraP2 26.3.1", "known_error": "In our tests against HSE06 with spin–orbit coupling, r²SCAN's mean masses were 8% off for the electrons of 12 semiconductors and 13% off for the holes of nine, which were mostly too light."}, "notes": ["A carrier's mass is the harmonic mean over directions.", "The distance to the next band is the least at one k-point, among the states within 0.1 eV of the edge.", "Values are capped at 50 mₑ. A heavier mass is only rough, and the interpolation's noise can make it far too light.", "Coordinates of k are in the reciprocal axes of the conventional cell.", "The remaining notes are on the crystal's structure and ground state.", "The gap in r²SCAN is typically 20 to 30% too narrow, by our tests."], "structure": {"cell": {"a": 7.894, "b": 7.956, "c": 16.793, "alpha": 94.3, "beta": 94.99, "gamma": 119.66}, "sites": [["Na", "2i", 0.0228, 0.3284, 0.0675], ["Na", "2i", 0.0432, 0.728, 0.3033], ["Na", "2i", 0.1031, 0.0809, 0.1963], ["Na", "2i", 0.1646, 0.4758, 0.4316], ["Na", "2i", 0.2102, 0.9281, 0.6975], ["Na", "2i", 0.2318, 0.2312, 0.5571], ["Na", "2i", 0.2449, 0.8724, 0.5013], ["Na", "2i", 0.2882, 0.6583, 0.8025], ["Na", "2i", 0.3103, 0.0191, 0.0582], ["Na", "2i", 0.3629, 0.7457, 0.1951], ["Na", "2i", 0.3715, 0.6261, 0.9991], ["Na", "2i", 0.4482, 0.4716, 0.3058], ["Ga", "2i", 0.29, 0.2916, 0.8742], ["Ga", "2i", 0.4529, 0.1238, 0.3745], ["P", "2i", 0.0113, 0.3178, 0.8815], ["P", "2i", 0.1544, 0.1142, 0.3798], ["P", "2i", 0.2405, 0.5944, 0.6182], ["P", "2i", 0.303, 0.0068, 0.8817], ["P", "2i", 0.4143, 0.4189, 0.1307], ["P", "2i", 0.4455, 0.8257, 0.371]], "relaxed_in": "r²SCAN", "starting_structure": "a calculated one from the Open Quantum Materials Database"}, "values": {"electron_mass_mₑ": 0.25, "electron_masses_by_direction_mₑ": {"at 5° from a": 0.19, "at 8° from the normal to the ac plane": 0.2, "at 4° from the normal to the ab plane": 0.63}, "electron_density_of_states_mass_mₑ": 0.27, "effective_density_of_conduction_states_at_300_K_per_cm3": 3.5e+18, "conduction_bottom_at": "Γ", "distance_to_the_next_conduction_band_eV": 0.16, "hole_mass_mₑ": 2.7, "hole_masses_by_direction_mₑ": {"at 6° from a": 1.3, "at 10° from the normal to the ac plane": 3.0, "normal to the ab plane": "over 50"}, "hole_density_of_states_mass_mₑ": 5.9, "effective_density_of_valence_states_at_300_K_per_cm3": 3.6e+20, "valence_top_at": "zone-boundary point k = (0.5, −0.5, 0)", "distance_to_the_next_valence_band_eV": 0.0}, "ground_state": {"method": "r²SCAN", "program": "dft", "energy_above_hull_meV_per_atom": 0, "magnetic_order": "none"}, "notes_on_the_results": {"notes": ["Holes, whose edge lies at the zone-boundary point k = (0.5, −0.5, 0): 1.34 mₑ at 6° from a, 2.96 at 10° from the normal to the ac plane and 61 normal to the ab plane, with a harmonic mean of 2.73. Their density-of-states mass, with all bands and valleys, is 5.95 mₑ. At the edge's own wavevector, the next band lies 0.11 eV lower. Among the states within 0.1 eV of the edge, that vertical distance falls to zero."]}, "run_times": {"this_property": ["r²SCAN single point with band energies, 7 runs (40 atoms, 12 k-points): from 9 s (bands at 1 k-point) to 1.8 min (bands at 320 k-points) on 16 vCPUs, summing to 8.0 min.", "BoltzTraP2, band interpolation and Boltzmann transport (40 atoms, 12 bands, 811 irreducible k-points): 23 s on 4 vCPUs (AMD EPYC).", "Together these used 2.2 vCPU-hours."]}}